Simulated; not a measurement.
{"material": "amorphous Ge₂₂Se₇₈", "family": "infrared chalcogenide glasses", "design": {"base": "Se", "second": "Ge", "second_percent": 22, "third": null, "third_percent": 0, "fourth": null, "fourth_percent": 0}, "nominal_atomic_percent": {"Ge": 22.0, "Se": 78.0}, "method": "One cell of this glass, which learned potentials quenched from the melt and DFT then relaxed. One cell's values scatter about the glass's. The melts were cooled under a load, which was chosen to bring six trial glasses near their measured densities. So fast a quench leaves more disorder than a real glass has, and the composition may really crystallise or unmix. VASP then calculated the cells in r²SCAN+rVV10 at one k-point, without spin. A learned potential proposes how the ions follow a strain or a field, and directions in which it slides are pinned. That can leave one cell's modulus a fifth too high. The moduli are Voigt's averages, an upper bound. Neighbours are counted within 0.4 Å of the sum of their covalent radii but not across four-membered rings, and their means are over the atoms. The mean bond length averages each kind of bond's median. The formation energy is from the elements' crystals and molecules, with no correction. The electrons' responses are plain r²SCAN's. The spectrum is of independent electrons on a finer mesh, with the empty bands raised by HSE06's shift. Tauc's line is fitted where α is 100,000 to 400,000 per cm. The index is at 1550 nm, from that spectrum alone. The index leaves out the defects' absorption, below the Tauc gap or under 0.25 eV in r²SCAN. A nearly gapless cell's index can be a fifth from the others'.", "check_against_measurements": {"summary": "Against measurements on chalcogenide films and glasses, this method's mean error, and its root-mean-square error in a change, were: density 3% low and 4% (32 cases, and 1 with no value); Young's modulus 14% low and 20% (32 cases); index 7% high and 11% (18 cases); dielectric constant κ 4% high and 24% (8 cases, and 2 with no value); Tauc gap 22% low and 29% (27 cases). Over amorphous materials of all sorts, they were 1% high and 2% for 50 bond lengths, and 1% high and 13% for 53 coordination numbers. Between like materials the Tauc gap did no better than predicting no change. There were too few cases to judge dielectric constant κ. No formation energy or thermal conductivity was compared.", "properties": {"density": {"bar": "met", "least_change_taken_as_resolved": "10%"}, "Young's modulus": {"bar": "missed, with an error in a change of 20%, against a bar of 13% and 44% for predicting no change", "least_change_taken_as_resolved": "22%"}, "refractive index": {"bar": "missed, with an error in a change of 11%, against a bar of 3.5% and 22% for predicting no change", "least_change_taken_as_resolved": "13%"}, "mean bond length": {"bar": "missed, with an error in a change of 2.7% among films, against a bar of 2% and 22% for predicting no change", "least_change_taken_as_resolved": "4%"}, "mean coordination number": {"bar": "missed, with an error in a change of 13% (15% among films), against a bar of 10% and 69% for predicting no change", "least_change_taken_as_resolved": "17%"}}, "failed": {"Tauc gap, between like materials": "an error in a change of 29%, against a bar of 9% and 24% for predicting no change"}}, "atoms_in_the_cell": {"Ge": 22, "Se": 78}, "density_g_per_cm3": 4.277, "youngs_modulus_gpa": 13.427, "mean_coordination": 2.44, "mean_bond_length_angstrom": 2.374, "formation_energy_ev_per_atom": -0.124, "static_dielectric_constant": 7.783, "refractive_index": 2.466, "tauc_gap_ev": 1.659, "bulk_modulus_gpa": 11.445, "shear_modulus_gpa": 5.147, "electronic_dielectric_constant": 6.065, "hse06_gap_between_levels_at_gamma_ev": 2.086, "failures": [], "structure_from_the_learned_potential": {"cubic_cell_side_angstrom": 14.395, "positions_angstrom": {"Ge": [[14.214, 3.548, 8.717], [2.241, 9.966, 11.236], [12.737, 8.919, 4.963], [4.723, 1.249, 5.536], [5.643, 7.185, 7.917], [11.744, 8.025, 8.226], [14.368, 10.487, 13.251], [13.013, 5.456, 5.838], [11.237, 4.323, 2.808], [9.137, 10.963, 12.926], [4.261, 7.417, 4.054], [4.128, 5.274, 1.377], [11.612, 8.738, 11.91], [9.831, 13.929, 6.398], [0.686, 13.771, 0.416], [5.921, 12.83, 12.77], [6.238, 4.56, 9.827], [6.612, 11.994, 1.73], [3.471, 13.517, 2.972], [12.246, 1.52, 10.616], [7.891, 2.337, 7.64], [10.016, 10.527, 6.574]], "Se": [[4.384, 1.292, 3.168], [11.069, 6.084, 7.007], [13.266, 10.505, 3.336], [13.464, 9.297, 7.177], [5.087, 7.327, 0.723], [9.671, 7.414, 12.059], [13.058, 14.079, 3.495], [5.339, 3.571, 0.246], [5.12, 11.873, 3.57], [10.387, 9.095, 4.736], [2.785, 7.816, 5.905], [2.689, 13.938, 8.024], [4.119, 13.157, 11.257], [1.167, 10.128, 3.196], [3.448, 8.404, 2.041], [13.647, 0.167, 9.213], [6.854, 7.905, 9.84], [2.262, 9.989, 13.607], [7.567, 14.101, 1.124], [7.116, 6.725, 6.063], [7.664, 5.116, 2.764], [1.674, 13.364, 4.541], [12.83, 7.547, 10.261], [9.334, 3.595, 13.327], [0.154, 11.106, 10.955], [4.671, 13.565, 6.804], [7.821, 11.299, 6.054], [7.944, 13.095, 7.581], [12.934, 1.106, 12.86], [5.84, 0.394, 14.106], [9.109, 3.227, 2.967], [3.604, 2.995, 13.094], [0.05, 0.96, 2.134], [6.89, 2.237, 5.477], [0.432, 5.171, 11.755], [1.807, 5.238, 0.83], [5.671, 10.946, 14.179], [2.241, 6.508, 12.235], [11.079, 11.018, 11.559], [13.085, 8.543, 13.752], [9.729, 1.315, 12.985], [6.269, 6.275, 11.453], [2.892, 12.988, 0.745], [8.235, 4.532, 8.51], [13.869, 1.593, 7.375], [13.433, 12.071, 0.35], [8.015, 8.86, 12.993], [12.505, 3.468, 4.669], [7.956, 12.56, 11.606], [12.456, 3.456, 0.937], [10.192, 1.701, 7.27], [9.466, 13.584, 4.016], [8.889, 6.401, 1.258], [4.167, 11.021, 10.297], [6.416, 8.31, 4.493], [1.977, 11.128, 5.157], [6.531, 1.046, 9.156], [1.75, 2.977, 0.133], [9.746, 9.234, 8.539], [8.382, 10.475, 2.194], [0.484, 5.31, 7.304], [4.299, 5.067, 3.74], [4.204, 8.988, 7.342], [13.71, 6.926, 4.121], [1.478, 3.445, 10.432], [10.874, 6.668, 2.518], [2.886, 2.562, 6.262], [6.282, 2.511, 11.002], [11.472, 4.573, 13.551], [9.97, 11.402, 0.753], [0.831, 0.434, 12.693], [11.537, 12.349, 6.931], [3.052, 1.802, 8.474], [9.945, 0.97, 10.666], [12.179, 3.778, 9.867], [10.888, 0.64, 2.895], [4.445, 5.181, 8.405], [2.502, 7.822, 10.262]]}}, "structure_relaxed_by_dft": {"cubic_cell_side_angstrom": 14.442, "positions_angstrom": {"Ge": [[14.213, 3.528, 8.771], [2.25, 10.018, 11.273], [12.724, 8.93, 4.956], [4.653, 1.223, 5.601], [5.7, 7.135, 8.002], [11.778, 8.119, 8.284], [14.436, 10.592, 13.328], [13.023, 5.513, 5.947], [11.31, 4.327, 2.885], [9.149, 11.082, 12.911], [4.526, 7.5, 4.052], [3.993, 5.409, 1.308], [11.665, 8.881, 11.96], [9.806, 13.987, 6.333], [0.734, 13.833, 0.462], [5.937, 12.963, 12.771], [6.258, 4.516, 9.914], [6.698, 12.218, 1.72], [3.474, 13.523, 2.981], [12.301, 1.485, 10.708], [7.867, 2.272, 7.651], [10.016, 10.549, 6.543]], "Se": [[4.125, 1.346, 3.26], [11.079, 6.155, 7.115], [13.219, 10.5, 3.289], [13.472, 9.365, 7.164], [5.005, 7.42, 0.58], [9.737, 7.549, 12.107], [13.044, 14.086, 3.464], [5.219, 3.687, 0.215], [5.317, 12.135, 3.637], [10.356, 9.023, 4.767], [2.993, 7.686, 5.886], [2.536, 13.874, 7.939], [4.111, 13.24, 11.263], [0.936, 9.742, 2.802], [3.961, 8.837, 2.149], [13.7, 0.141, 9.307], [7.096, 7.758, 9.847], [2.257, 9.963, 13.648], [7.55, 14.367, 1.121], [7.176, 6.542, 6.191], [7.819, 5.282, 2.943], [1.675, 12.938, 4.437], [12.867, 7.647, 10.329], [9.363, 3.555, 13.389], [0.159, 11.194, 11.028], [4.569, 13.554, 6.808], [7.787, 11.266, 6.075], [7.95, 13.115, 7.534], [12.993, 1.079, 12.97], [5.826, 0.497, 14.09], [9.15, 3.306, 3.002], [3.505, 3.077, 13.124], [0.141, 0.906, 2.26], [6.87, 2.101, 5.477], [0.412, 5.224, 11.696], [1.681, 5.304, 0.786], [5.745, 11.117, 14.25], [2.239, 6.548, 12.176], [11.113, 11.151, 11.564], [13.09, 8.68, 13.837], [9.778, 1.279, 13.058], [6.384, 6.251, 11.53], [2.929, 12.987, 0.739], [8.225, 4.454, 8.546], [13.88, 1.566, 7.448], [13.489, 12.166, 0.386], [8.109, 8.954, 13.163], [12.554, 3.511, 4.795], [7.928, 12.632, 11.557], [12.452, 3.317, 1.024], [10.177, 1.693, 7.27], [9.505, 13.652, 3.933], [8.973, 6.48, 1.336], [4.181, 11.083, 10.344], [6.695, 8.233, 4.626], [2.106, 10.652, 4.66], [6.489, 1.014, 9.178], [1.637, 3.025, 0.088], [9.795, 9.359, 8.586], [8.5, 10.722, 2.164], [0.435, 5.344, 7.419], [4.285, 5.176, 3.656], [4.292, 8.96, 7.362], [13.797, 6.94, 4.225], [1.43, 3.404, 10.481], [11.055, 6.673, 2.479], [2.891, 2.561, 6.459], [6.288, 2.441, 11.052], [11.489, 4.522, 13.709], [9.997, 11.673, 0.644], [0.864, 0.462, 12.77], [11.525, 12.394, 6.84], [2.96, 1.622, 8.617], [10.011, 0.881, 10.741], [12.169, 3.738, 9.946], [10.927, 0.713, 2.871], [4.436, 5.183, 8.536], [2.602, 7.898, 10.25]]}}, "run_times": ["melt and quench on a learned NEP in LAMMPS, and an anneal on PET-MAD-S 1.6, 6 runs (100 atoms): 655 to 1,110 s each on 4 vCPUs (AMD EPYC, Intel Xeon).", "r²SCAN+rVV10 relaxation in VASP, 6 runs (100 atoms): 579 to 5,581 s each on 16 vCPUs (AMD EPYC, Intel Xeon).", "r²SCAN response to a field in VASP, 4 runs (100 atoms): 1,027 to 1,499 s each on 16 vCPUs (AMD EPYC, Intel Xeon).", "r²SCAN+rVV10 force constants in VASP, 4 runs (100 atoms): 448 to 564 s each on 16 vCPUs (Intel Xeon).", "r²SCAN+rVV10 elastic constants in VASP, 5 runs (100 atoms): 646 to 881 s each on 16 vCPUs (AMD EPYC, Intel Xeon).", "HSE06 levels in VASP, 4 runs (100 atoms): 151 to 216 s each on 16 vCPUs (AMD EPYC, Intel Xeon).", "r²SCAN optical spectrum in VASP, 4 runs (100 atoms): 406 to 620 s each on 16 vCPUs (AMD EPYC, Intel Xeon)."]}